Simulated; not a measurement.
{"formula": "Cs2PbICl3", "space_group": "I4mm", "property": "refractive index and optical absorption", "method": {"name": "r²SCAN+rVV10 by independent particles, moved to HSE06's gap, without excitons, local fields, phonons or spin–orbit coupling", "program": "dft", "known_error": "In our tests on 54 crystals with direct gaps over 1.2 eV, it missed the refractive index measured below the gap by 3% on average, while Abbe numbers were about a quarter too high, and absorption near the edge was often only half the measured."}, "notes": ["If p, d or f levels of Pb and I form a band edge, spin–orbit coupling mixes them, which can shrink the spread between polarisations.", "The onsets share the error of HSE06's gap. In our tests on ten halides of Tl or Pb, HSE06 without spin–orbit coupling missed the measured gap by 0.3 eV on average, either way.", "If this is a halide perovskite, its gap with the coupling is far too narrow: in our tests by 0.5 eV with germanium, and in static cubic cells by 1.1 to 2.1 with tin and 1.5 with lead.", "Coordinates of k are in the reciprocal axes of the conventional cell.", "The remaining notes are on the crystal's structure and ground state.", "Without spin–orbit coupling, the gap in r²SCAN+rVV10 of a halide of Tl or Pb is typically about 10% too narrow.", "With spin–orbit coupling a gap in r²SCAN+rVV10 is usually too narrow, so it needn't be nearer the real one than the gap without."], "caution": "Some of these results are doubtful; see the notes after them.", "structure": {"cell": {"a": 5.624, "c": 18.127}, "sites": [["Cs", "2a", 0, 0, 0], ["Cs", "2a", 0, 0, 0.2689], ["Pb", "2a", 0, 0, 0.6183], ["I", "2a", 0, 0, 0.7977], ["Cl", "2a", 0, 0, 0.464], ["Cl", "4b", 0, 0.5, 0.1254]], "relaxed_in": "r²SCAN+rVV10", "starting_structure": "a calculated one from the Open Quantum Materials Database"}, "values": {"refractive_index_at_long_wavelengths": 1.85, "electronic_permittivity": 3.41, "refractive_index_at_589_nm": 1.92, "refractive_index_at_589_nm_by_polarisation": {"across c": 1.91, "along c": 1.93}, "birefringence_at_long_wavelengths": 0.027, "birefringence_at_589_nm": 0.019, "abbe_number": 15, "onset_of_direct_absorption_at_1_per_μm_eV": 3.26, "onset_above_band_gap_eV": 0.01, "onset_of_direct_absorption_at_10_per_μm_eV": 4.29, "direct_absorption_at_589_nm_per_μm": 0, "efficiency_of_an_ideal_solar_cell_0.5_μm_thick_by_direct_absorption_percent": 2.5}, "ground_state": {"method": "r²SCAN+rVV10", "program": "dft", "energy_above_hull_meV_per_atom": 22, "magnetic_order": "none"}, "notes_on_the_results": {"notes": ["Every transition is moved up by 0.39 eV, which makes the least direct gap 3.26 eV, as in HSE06. That is also its band gap.", "The transition across r²SCAN+rVV10's least direct gap, at the zone-boundary point k = (0.5, 0.5, 0), is allowed: its Kane energy 2|p|²/m is 2.92 eV, as a mean over polarisations (4.4 across c and 0.00 along c). Another strong transition lies only 0.12 eV higher, and isn't counted.", "Some polarisation reaches 1 per μm at 3.26 eV, and at 4.24 eV all of them do, a spread of 0.99 eV. By axis, it is first reached at 3.26 eV across c and 4.24 eV along c.", "Up to 10 eV, the mean ε₂, smoothed by 0.1 eV, has peaks of 5.3 at 5.5 eV, 3.1 at 6.4 eV and 3.1 at 7.8 eV.", "Spin–orbit coupling, which is left out, narrows the least direct gap by 0.91 eV, and may move the onsets by as much. The Abbe number would be lower, with the edge so near to blue light. A solar cell's efficiency could be far from this one."]}, "run_times": {"this_property": ["HSE06 single point with band energies (7 atoms, 32 k-points, bands at 1 k-point): 9 s on 16 vCPUs (Intel Xeon).", "r²SCAN+rVV10 single point with independent-particle optics (7 atoms, 75 k-points, 84 bands, k·p interpolation between the k-points): 26 s on 4 vCPUs (Intel Xeon).", "r²SCAN+rVV10 single point with independent-particle optics (7 atoms, 75 k-points, 1 k-point for the optics, 19 empty bands): 28 s on 4 vCPUs (Intel Xeon).", "Together these used 6.0 vCPU-minutes."]}}